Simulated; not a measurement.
{"formula": "SrPbCdO2Br2", "space_group": "Cm", "property": "lattice thermal conductivity", "of": {"temperature_K": 300}, "method": {"name": "the phonons' Boltzmann equation with three-phonon, four-phonon and isotope scattering, and wave-like tunnelling between branches, on forces from r²SCAN", "program": "The DFT code, phono3py 4.13 and FourPhonon 1.3, with our own scripts for the force constants", "known_error": "In our test of r²SCAN near 300 K on 44 crystals that are bonded in three dimensions, it lay typically 13% above single crystals' measured values and 50% above polycrystals', and one in ten was off by a factor of 2."}, "notes": ["The crystal is taken as perfectly ordered, and any mixing of its elements on one kind of site, as in a solid solution, would usually lower the conductivity, and greatly if their masses differ widely.", "The conductivity is a mean over directions, for the perfect lattice as it is at 0 K, whether or not that survives to this temperature.", "The force constants were fitted to the forces in 206 randomly displaced supercells, with Born charges found by perturbation theory with r²SCAN.", "The strongest bonds set the cubic forces' share, which says little of a loosely held atom.", "The carriers' medians are weighted by the heat that each mode carries, and that of the free path needn't be the product of the other two. These medians follow whichever modes still carry the heat, so more scattering can raise them.", "The carriers' speed along a direction is only its part that way, and the figures that name no direction are of the mean.", "Branches are counted from the lowest at each wavevector.", "The phonons' mesh has 1,710 wavevectors, and a listed mode's share of the heat is that of all its equivalent wavevectors together. The modes nearest Γ also stand for the longer waves that the mesh misses, so their shares, and those of the lowest frequencies, depend on the mesh. The four-phonon rates are sampled at random, so the lifetime and share of a mode that is scattered mostly that way can be far off.", "Tunnelling between branches is in the conductivity, and is left out of the shares of the heat and of the medians.", "Wavevectors q are in the reciprocal axes of the conventional cell.", "The vibrations are calculated without spin–orbit coupling, which can shift them with such heavy atoms.", "The remaining notes are on the crystal's structure and ground state.", "The gap in r²SCAN is typically 20 to 30% too narrow, by our tests.", "With spin–orbit coupling a gap in r²SCAN is usually too narrow, so it needn't be nearer the real one than the gap without."], "structure": {"cell": {"a": 12.333, "b": 3.977, "c": 7.839, "beta": 122.19}, "sites": [["Sr", "2a", 0, 0, 0], ["Pb", "2a", 0.3858, 0, 0.5397], ["Cd", "2a", 0.1883, 0, 0.7487], ["O", "2a", 0.0013, 0, 0.6858], ["O", "2a", 0.3778, 0, 0.8226], ["Br", "2a", 0.6084, 0, 0.3999], ["Br", "2a", 0.7472, 0, 0.0646]], "relaxed_in": "r²SCAN", "starting_structure": "a calculated one from the Open Quantum Materials Database"}, "values": {"conductivity_W_per_m_K": 1.3, "conductivity_by_axis_W_per_m_K": {"a": 1.5, "b": 1.7, "c": 1.0}, "principal_conductivities_W_per_m_K": [0.72, 1.5, 1.7], "isotopically_pure_conductivity_W_per_m_K": 1.3, "conductivity_in_100_nm_grains_W_per_m_K": 1.1, "conductivity_by_axis_within_one_100_nm_grain_W_per_m_K": {"a": 1.2, "b": 1.5, "c": 0.79}, "frequency_below_which_heat_is_carried_in_100_nm_grains_cm-1": {"50%": 45, "90%": 334}, "percent_of_heat_by_the_lowest_three_branches_in_100_nm_grains": 63, "lattice_thermal_diffusivity_mm2_per_s": 0.8, "isochoric_heat_capacity_MJ_per_m3_K": 1.63, "heat_carriers": {"median_free_path_nm": 11, "median_speed_km_per_s": 1.6, "median_lifetime_ps": 7.0, "percent_of_heat_capacity_that_carries_half_the_heat": 1.9}, "heat_carriers_along_the_best_direction": {"median_speed_km_per_s": 1.1, "median_lifetime_ps": 5.4, "percent_of_heat_capacity_that_carries_half_the_heat": 2.6}, "heat_carriers_along_the_worst_direction": {"median_speed_km_per_s": 1.1, "median_lifetime_ps": 12, "percent_of_heat_capacity_that_carries_half_the_heat": 0.31}, "frequency_below_which_heat_is_carried_cm-1": {"50%": 39, "90%": 288}, "percent_of_heat_by_frequency_cm-1": {"0 to 50": 63, "50 to 100": 19, "100 to 150": 5, "150 to 200": 1, "200 to 250": 0, "250 to 300": 2, "300 to 350": 2, "350 to 400": 2, "400 to 450": 1, "over 450": 4}, "percent_of_heat_by_branch": {"1": 19, "2": 24, "3": 26, "4": 3, "5": 2, "6": 2, "7 to 21": 24}, "modes_that_carry_the_most_heat": [{"branch": 3, "at": "q = (1/5, 1/19, −1/9)", "equivalent_wavevectors": 4, "frequency_cm-1": 25, "speed_km_per_s": 3.4, "lifetime_ps": 20, "percent_of_heat": 1.9}, {"branch": 3, "at": "q = (1/5, 0, −1/9)", "equivalent_wavevectors": 2, "frequency_cm-1": 22, "speed_km_per_s": 3.7, "lifetime_ps": 26, "percent_of_heat": 1.8}, {"branch": 1, "at": "q = (0, 0, 1/9)", "equivalent_wavevectors": 2, "frequency_cm-1": 9, "speed_km_per_s": 1.6, "lifetime_ps": 140, "percent_of_heat": 1.7}, {"branch": 3, "at": "q = (0, 1/19, 0)", "equivalent_wavevectors": 2, "frequency_cm-1": 15, "speed_km_per_s": 3.2, "lifetime_ps": 42, "percent_of_heat": 1.6}, {"branch": 1, "at": "q = (0, 1/19, 1/9)", "equivalent_wavevectors": 4, "frequency_cm-1": 10, "speed_km_per_s": 1.6, "lifetime_ps": 73, "percent_of_heat": 1.6}, {"branch": 2, "at": "q = (0, 1/19, 1/9)", "equivalent_wavevectors": 4, "frequency_cm-1": 13, "speed_km_per_s": 1.6, "lifetime_ps": 72, "percent_of_heat": 1.5}, {"branch": 3, "at": "q = (1/5, 0, 0)", "equivalent_wavevectors": 2, "frequency_cm-1": 21, "speed_km_per_s": 3.4, "lifetime_ps": 25, "percent_of_heat": 1.4}, {"branch": 3, "at": "q = (1/5, 1/19, 0)", "equivalent_wavevectors": 4, "frequency_cm-1": 25, "speed_km_per_s": 3.1, "lifetime_ps": 16, "percent_of_heat": 1.3}], "heat_capacity_weighted_anharmonic_linewidth_percent_of_frequency": 3.1, "cubic_forces_at_classical_thermal_displacements_percent_of_harmonic": 20, "four_phonon_percent_of_heat_carrying_phonons_scattering": 17, "tunnelling_percent_of_conductivity": 9}, "ground_state": {"method": "r²SCAN", "program": "dft", "energy_above_hull_meV_per_atom": 0, "magnetic_order": "none"}, "notes_on_the_results": {"notes": ["The direction of the lowest principal value lies 8° from the normal to a and b.", "The conductivity would be 26% higher without four-phonon scattering, and 1% lower in the relaxation-time approximation.", "Our own correction for the longest sound waves, which phono3py's mesh samples poorly, gives 8% of the conductivity.", "The grains' walls are taken to scatter every phonon. The conductivity in grains includes 0.12 W/(m K) of tunnelling, which was calculated again with the walls' scattering added to the modes' widths. The values by axis within one grain include tunnelling.", "Tunnelling isn't calculated again for the mean values without four-phonon scattering and with one isotope of each element, but is held at 0.12 W/(m K).", "By the fitted force constants, the lowest optical mode at Γ is 59 cm⁻¹, moving the atoms mostly along b, with 54% of its kinetic energy on Pb, 31% on Cd and 15% on Br; and the lowest mode of the waves that double the cell, at q = (0, 0, 1/2), is 28 cm⁻¹, moving the atoms mostly along a, with 45% of its kinetic energy on Pb, 21% on Cd, 15% on Sr and 14% on Br. Under 40 cm⁻¹ the fit can be off by tens of cm⁻¹, and can hide a weak instability. A mode can be low because its atoms are heavy, so these shares needn't show which atom is held most loosely.", "A separate calculation of its harmonic spectrum, by frozen waves, found no imaginary mode at its own wavevectors."]}, "run_times": {"this_property": ["Drawing of randomly displaced supercells: 1 s on 4 vCPUs (Intel Xeon).", "r²SCAN single point, 208 runs: from 8 s (21 atoms, 4 k-points) to 70 s (35 atoms, 2×2×2 k-mesh) on 4 vCPUs (Intel Xeon), summing to 77 min.", "r²SCAN single point, 2 runs (35 atoms, 12 k-points): 11 to 17 s each on 16 vCPUs (Intel Xeon).", "r²SCAN DFPT permittivity and Born charges with their ground state (7 atoms, 60 k-points, further k-points of its own for the field's response): 10 s on 16 vCPUs (Intel Xeon).", "phono3py and FourPhonon, phonon Boltzmann transport with three-phonon scattering and randomly sampled four-phonon processes, after a fit of force constants to given forces (7 atoms, 1,710 three-phonon q-points): 8.2 min on 16 vCPUs (Intel Xeon).", "Together these used 7.5 vCPU-hours."]}}